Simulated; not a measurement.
{"formula": "YNbO4", "space_group": "P2/c", "property": "relaxed structure and formation energy", "method": {"name": "r²SCAN", "program": "dft", "known_error": "On oxides and halides in our tests, it missed measured formation enthalpies by 0.07 eV per atom and volumes by 1% on average. Its competing phases and elements may have used one too. Put on one zero, their energies agreed within 0.13 meV per atom in nine of ten, but about one magnetic run in fifty ended in another state."}, "notes": ["A learned potential took the relaxation's first steps, and DFT finished it. No distortion of lower symmetry was looked for, except any that an order of spins or orbitals brings, so the crystal may be unstable against one.", "The hull is built from a list of measured and predicted phases of these elements, in the same method. Most of those were relaxed by a learned potential and then loosely by DFT, which in a few left the potential's cell as it was.", "In our tests the cohesive energies of 22 transition metals missed by 0.4 eV per atom on average, and a compound carries its elements' errors in proportion.", "A label such as O1 counts that element's sites, in the structure's order.", "The formation energy is relative to hcp Y (ferromagnetic in r²SCAN, unlike the real metal; the moments lower that metal by about 40 meV per Y atom), bcc Nb and O₂ molecules.", "In a wide-gap oxide of Ti, V, Nb, Ta, Mo or W, the gap in r²SCAN is typically 0 to 15% below the measured edge of absorption, by our tests."], "caution": "Some of these results are doubtful; see the notes after them.", "values": {"formation_energy_eV_per_atom": -3.459, "energy_above_hull_meV_per_atom": 0, "cohesive_energy_eV_per_atom": 7.11, "band_gap_eV": 3.88, "gap_is_direct": false, "least_direct_gap_eV": 4.2, "density_g_per_cm3": 5.57, "volume_Å3_per_atom": 12.22, "magnetic_order": "none", "dimensions_of_bonding": 3, "is_polar": false, "nearest_neighbours_Å": {"Nb–O": 1.86, "Y–O": 2.31}, "neighbours": {"Y": "8 O at 2.31 to 2.45 Å", "Nb": "6 O (2 at 1.86, 2 at 1.96 and 2 at 2.28 Å)", "O1": "1 Nb at 1.86 Å and 2 Y at 2.31 and 2.36 Å", "O2": "2 Nb at 1.96 and 2.28 Å and 2 Y at 2.33 and 2.45 Å"}, "shortest_distances_of_other_pairs_Å": {"Nb–Nb": 3.46, "Y–Nb": 3.51, "Y–Y": 3.73}, "lowest_mixture_of_other_formulas": [{"formula": "Y3NbO7", "space_group": "C222_1", "share_of_atoms": 0.611, "formation_energy_eV_per_atom": -3.644, "structure_is_by_analogy": true}, {"formula": "Nb2O5", "space_group": "C2/c", "share_of_atoms": 0.389, "formation_energy_eV_per_atom": -2.889, "structure_is_from": "the Materials Project"}], "energy_above_that_mixture_meV_per_atom": -109}, "measured": ["Measured on YNbO4 (C2/c): band gap 4.1 eV (powder, absorption edge and luminescence excitation).", "Measured on YNbO4 (monoclinic fergusonite, C2/c): band gap 4.56 eV (powder, 300 K, diffuse reflectance).", "Measured on YNbO4 (C2/c): band gap 4.1 eV.", "Measured on YNbO4 (C2/c): density 5.52 g/cm³.", "Measured on YNbO4 (C2/c): optical gap 4.3 eV (luminescence excitation spectrum).", "Measured on YNbO4 (C2/c): volume 12.36 Å³/atom (diffraction).", "Measured on YNbO4 (C2/c): volume 12.22 Å³/atom (diffraction)."], "structure": {"cell": {"a": 5.106, "b": 5.43, "c": 5.313, "beta": 95.66}, "sites": [["Y", "2e", 0, 0.2408, 0.25], ["Nb", "2f", 0.5, 0.7039, 0.25], ["O", "4g", 0.2533, 0.0792, 0.5948], ["O", "4g", 0.2639, 0.4401, 0.9802]], "relaxed_in": "r²SCAN", "before_relaxation": {"source": "a calculated one from the Alexandria database", "space_group": "P2/c", "cell": {"a": 5.162, "b": 5.509, "c": 5.375, "beta": 95.8}, "sites": [["Y", "2e", 0, 0.2408, 0.25], ["Nb", "2f", 0.5, 0.7028, 0.25], ["O", "4g", 0.2515, 0.0794, 0.5958], ["O", "4g", 0.2631, 0.4403, 0.9819]]}}, "notes_on_the_results": {"notes": ["Through its 8 O, Y shares edges with 4 Y and 4 Nb, and corners with 4 Nb. Through its 6 O, Nb shares edges with 4 Y and 2 Nb, and corners with 4 Y.", "Another structure of this formula, a measured one (COD 1530910) in space group C2/c, lies 4 meV per atom below the crystal, which counts as a tie, and has nearly the same volume.", "The relaxed crystal is itself among the listed phases, one built by analogy.", "No moments survive from a start with parallel spins.", "The band gap is indirect, from Γ to a point near k = (0.37, 0.5, 0.31). The least direct gap lies at Γ. Here k is in the reciprocal axes of the conventional cell."]}, "run_times": {"relaxation_and_ground_state": ["The learned potential PET-MAD, first guess at the structure, which DFT may not use (12 atoms): 12 s on 4 vCPUs (AMD EPYC).", "r²SCAN single point, 2 runs (12 atoms): 13 s (280 k-points) and 18 s (72 k-points, spin-polarised) on 4 vCPUs (AMD EPYC).", "r²SCAN relaxation (12 atoms, 72 k-points, 5 steps): 18 s on 4 vCPUs (AMD EPYC).", "r²SCAN single point with band energies (12 atoms, 72 k-points, bands at 148 k-points): 8 s on 16 vCPUs (AMD EPYC).", "r²SCAN single point with band energies, 2 runs (12 atoms, 72 k-points): 6 s (bands at 10 k-points) and 13 s (bands at 24 k-points) on 4 vCPUs (AMD EPYC).", "Together these used 7.5 vCPU-minutes."]}}